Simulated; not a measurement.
{"formula": "RbNaMo3O10", "space_group": "Pnma", "property": "electric field gradients and quadrupole couplings", "method": {"name": "r²SCAN", "program": "dft", "known_error": "In our tests on 74 crystals, 83 quadrupole couplings of various elements lay typically 10% from the measured ones, and within 25% four times in five, though small ones can be far off."}, "notes": ["The gradients are for atoms at rest. Vzz is the tensor's principal value of largest size. A coupling is the size of eQVzz/h, for the isotope's tabulated quadrupole moment Q (Stone, IAEA, INDC(NDS)-0833, 2021). A site's number counts its element's sites in the structure's order.", "The remaining notes are on the crystal's structure and ground state.", "In a wide-gap oxide of Ti, V, Nb, Ta, Mo or W, the gap in r²SCAN is typically 0 to 15% below the measured edge of absorption, by our tests."], "caution": "Some of these results are doubtful; see the notes after them.", "values": {"sites": {"Rb": {"Vzz_1e21_V_per_m2": -1.57, "asymmetry": 0.62, "isotope": "87Rb", "quadrupole_coupling_size_MHz": 5.05, "highest_NQR_line_MHz": 2.68}, "Na": {"Vzz_1e21_V_per_m2": 0.84, "asymmetry": 0.67, "Vzz_axis": "at 70° to its shortest bond (to O)", "isotope": "23Na", "quadrupole_coupling_size_MHz": 2.11, "highest_NQR_line_MHz": 1.13}, "Mo1": {"Vzz_1e21_V_per_m2": 6.86, "asymmetry": 0.26, "isotope": "95Mo", "quadrupole_coupling_size_MHz": 3.65, "highest_NQR_line_MHz": 1.08}, "Mo2": {"Vzz_1e21_V_per_m2": -6.24, "asymmetry": 0.64, "isotope": "95Mo", "quadrupole_coupling_size_MHz": 3.32, "highest_NQR_line_MHz": 0.932}, "O1": {"Vzz_1e21_V_per_m2": 5.61, "asymmetry": 0.25, "isotope": "17O", "quadrupole_coupling_size_MHz": 3.47, "highest_NQR_line_MHz": 1.03}, "O2": {"Vzz_1e21_V_per_m2": 3.31, "asymmetry": 0.4, "isotope": "17O", "quadrupole_coupling_size_MHz": 2.05, "highest_NQR_line_MHz": 0.597}, "O3": {"Vzz_1e21_V_per_m2": 2.38, "asymmetry": 0.59, "isotope": "17O", "quadrupole_coupling_size_MHz": 1.47, "highest_NQR_line_MHz": 0.417}, "O4": {"Vzz_1e21_V_per_m2": 5.33, "asymmetry": 0.11, "isotope": "17O", "quadrupole_coupling_size_MHz": 3.3, "highest_NQR_line_MHz": 0.987}, "O5": {"Vzz_1e21_V_per_m2": 4.82, "asymmetry": 0.45, "isotope": "17O", "quadrupole_coupling_size_MHz": 2.98, "highest_NQR_line_MHz": 0.863}, "O6": {"Vzz_1e21_V_per_m2": -3.63, "asymmetry": 0.95, "isotope": "17O", "quadrupole_coupling_size_MHz": 2.25, "highest_NQR_line_MHz": 0.599}, "O7": {"Vzz_1e21_V_per_m2": 4.43, "asymmetry": 0.13, "isotope": "17O", "quadrupole_coupling_size_MHz": 2.74, "highest_NQR_line_MHz": 0.82}}}, "structure": {"cell": {"a": 7.571, "b": 7.573, "c": 15.633}, "sites": [["Rb", "4c", 0.1447, 0.25, 0.1501], ["Na", "4c", 0.0638, 0.25, 0.773], ["Mo", "4c", 0.2449, 0.25, 0.5549], ["Mo", "8d", 0.1129, 0.5012, 0.3983], ["O", "4c", 0.1154, 0.25, 0.4263], ["O", "4c", 0.2836, 0.25, 0.6649], ["O", "4c", 0.4468, 0.25, 0.5078], ["O", "4c", 0.4402, 0.25, 0.9129], ["O", "8d", -0.0013, 0.033, 0.3043], ["O", "8d", 0.1607, 0.0145, 0.5346], ["O", "8d", 0.1729, 0.0292, 0.8669]], "relaxed_in": "r²SCAN", "starting_structure": "a calculated one from the Materials Project"}, "ground_state": {"method": "r²SCAN", "program": "dft", "energy_above_hull_meV_per_atom": 4, "magnetic_order": "none"}, "notes_on_the_results": {"notes": ["Where the asymmetry is near 1, Vzz's sign and axis say little."]}, "run_times": {"this_property": ["r²SCAN single point with electric field gradients (60 atoms, 48 k-points): 49 s on 16 vCPUs (AMD EPYC)."]}}